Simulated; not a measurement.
{"material": "amorphous Si₉₀Zr₁₀ oxide", "nominal_atomic_percent": {"O": 66.67, "Si": 30.0, "Zr": 3.33}, "how_its_cells_were_made": "The learned potential PET-MAD-S 1.6 cooled 6 melts of about 100 atoms (starting temperature 4300 to 4500 K) at 95 to 99 K/ps, with its pressure corrected to DFT's, to 45% of their starting temperature, and then to 300 K in a few ps. VASP, in r²SCAN+rVV10 without spin, then relaxed each glass's atoms and volume at 0 K. Springs kept the hot anions from pairing. So fast a quench leaves more disorder than a real glass has, and the composition may really crystallise or unmix.", "cells": 6, "density": {"method": "The volume that VASP's r²SCAN+rVV10 gave after the learned potential's quench.", "known_error": "It was 4% from the measured density (root mean square) in 45 oxide glasses and dense films.", "caution": "Some of these results are doubtful; see the notes after them.", "g_per_cm3": 2.49, "notes_on_the_results": {"caution": ["In cell 4, 10% of the volume lies over 2.2 Å from any atom, where another cell of this glass has 3%. Such holes can put the density, the conductivity and the dielectric constants far under a dense film's."]}}, "thermal_conductivity": {"method": "Calculated by the harmonic theory of Allen and Feldman, in r²SCAN+rVV10 without spin, by our plane-wave PAW DFT code. That relaxed each cell's atoms again at its volume, to 0.003 eV/Å, and found its force constants by perturbation theory, at 500 eV and Γ. They were interpolated to 4×4×4 wavevectors, with the long-ranged forces of the Born charges. A mode's diffusivity sums its couplings to the others by the heat flux, and we gave that sum's delta function a Gaussian's standard deviation of 1.4 to 1.5 meV, which is four spacings of the lower half of the modes. The modes have Bose–Einstein statistics, and the structure is frozen at every temperature. Anharmonicity, the long free paths of sound waves, any electrons' heat and a film's interfaces are left out.", "known_error": "It usually reads low, and it failed its check on films. For about 55 bulk oxide glasses at room temperature, it gave a median 0.8 of the measured value, and 0.65 to 1.1 for eight in ten. About a quarter of those were measured as diffusivities, which we multiplied by our own heat capacities. For 19 oxide and nitride films the median was 0.8 too, but that range was 0.5 to 1.6, and it predicted the changes between one laboratory's films no better than assuming none. In–Zn and In–Ga–Zn oxides read 0.45 to 0.75, and no oxide of Hf or Zr could be checked. Other temperatures are nearly unchecked, and the cold values can be much lower still, as Si₃N₄'s was at 100 K.", "numerical_tests": "In tests on three to fourteen oxide cells each, other k-points, a higher cutoff or HSE06 moved the value at 300 K by under 2%. Twice the atoms moved Al₂O₃'s by 2%, and SiO₂'s by −1 ± 8%. VASP's force constants, with our own sum, agreed within 3% in two cells.", "cautions": ["Some of these results are doubtful; see the notes after them."], "at_300_k_w_per_m_k": 0.872, "its_standard_error_over_the_cells": 0.02, "by_cell_at_300_k_w_per_m_k": {"1": 0.824, "2": 0.874, "3": 0.882, "4": 0.816, "5": 0.924, "6": 0.915}, "thermal_diffusivity_at_300_k_mm2_per_s": 0.515, "by_temperature_w_per_m_k": {"100 K": 0.446, "150 K": 0.611, "200 K": 0.726, "250 K": 0.809, "300 K": 0.872, "400 K": 0.96, "500 K": 1.02, "600 K": 1.05}, "notes_on_the_results": {"cautions": ["In cell 5, some interpolated modes away from Γ are imaginary, and are left out."]}}, "minimum_thermal_conductivity": {"method": "Cahill and Pohl's formula, for comparison, with the speeds of sound from Voigt's averages of VASP's r²SCAN+rVV10 elastic constants. For those a learned potential proposed how the ions follow a strain.", "known_error": "For about 75 oxides and nitrides, the value at 300 K was a median 1.0 times the measured one, and 0.7 to 1.6 for eight in ten. Such cells' Young's moduli average about a fifth under the measured ones, so the speeds are probably a tenth low.", "longitudinal_and_transverse_speeds_km_per_s": [5.51, 3.38], "at_300_k_w_per_m_k": 0.99, "at_high_temperature_w_per_m_k": 1.1}, "thermodynamics": {"method": "Our harmonic sums over the same r²SCAN+rVV10 modes of our DFT code, at constant volume.", "known_error": "They weren't checked against measurements. They leave out anharmonicity, expansion, the glass transition and the configurational entropy.", "heat_capacity_j_per_g_k": {"100 K": 0.246, "150 K": 0.385, "200 K": 0.502, "250 K": 0.599, "300 K": 0.681, "400 K": 0.805, "500 K": 0.89, "600 K": 0.948}, "vibrational_entropy_at_300_k_j_per_k_and_mole_of_atoms": 14.5, "zero_point_energy_mev_per_atom": 101.0}, "vibrations": {"method": "Our sums over the same harmonic r²SCAN+rVV10 modes and Allen–Feldman diffusivities of our DFT code, with the cells pooled. A participation ratio is 1 where all atoms share a mode's energy equally.", "known_error": "They weren't checked against measurements. In four cells of various glasses, VASP's wavenumbers agreed within about 5 cm⁻¹ (root mean square). So small a cell describes the lowest band poorly, and overstates a localised mode's participation ratio.", "columns": ["per cent of the modes", "their mean diffusivity in mm²/s", "per cent of the conductivity at 300 K", "their mean participation ratio at Γ", "per cent of the infrared intensity at Γ, by the Born charges of every cell"], "by_wavenumber_per_cm": {"0 to 100": [6.2, 0.953, 19.0, 0.44, 0.1], "100 to 200": [11.9, 0.782, 28.7, 0.47, 0.5], "200 to 300": [12.2, 0.56, 19.5, 0.47, 1.5], "300 to 400": [13.0, 0.425, 14.1, 0.48, 4.0], "400 to 500": [12.4, 0.314, 8.7, 0.47, 11.2], "500 to 600": [5.8, 0.245, 2.6, 0.35, 3.9], "600 to 700": [4.7, 0.306, 2.2, 0.37, 3.2], "700 to 800": [6.1, 0.299, 2.2, 0.3, 4.0], "800 to 900": [6.2, 0.149, 0.9, 0.21, 5.9], "900 to 1000": [4.6, 0.097, 0.3, 0.11, 19.9], "1000 to 1100": [8.1, 0.198, 0.9, 0.23, 32.9], "1100 to 1200": [6.6, 0.278, 0.7, 0.21, 10.2], "1200 to 1300": [2.1, 0.196, 0.1, 0.09, 2.7], "1300 to 1400": [0.1, 0.054, 0.0, 0.02, 0.2]}}, "dielectric_response": {"method": "Perturbation theory in r²SCAN+rVV10 by our DFT code, on a shifted 2×2×2 mesh, with the ions' part from the harmonic modes at Γ. One soft mode can dominate that part in a cell, so these are medians over every cell.", "known_error": "These weren't themselves checked against measurements. In 356 oxide cells both constants were a median 2% above those of a method in VASP, whose static constant erred by about 25% against measured oxides. That one was 1.6 to 1.8 times too high for five of nine films with much La or Zr, and only 0.4 to 0.6 of the four highest measured constants, those of Nb₂O₅, SrTa₂O₆, LaLuO₃ and a bismuth borate.", "electronic_dielectric_constant": 2.34, "static_dielectric_constant": 4.56, "mean_born_charges_e": {"O": -1.69, "Si": 3.28, "Zr": 4.24}}, "run_times": ["r²SCAN+rVV10 relaxation, perturbation theory with a field and Allen–Feldman sums in our DFT code, 6 runs (99 to 102 atoms): 483 to 873 s each on 16 vCPUs (AMD EPYC)."]}